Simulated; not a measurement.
{"formula": "Ag5Ga2Sn2", "space_group": "P-1", "property": "orbital make-up of the electronic states", "method": {"name": "r²SCAN, with Löwdin's projections of the states", "program": "our DFT code", "known_error": "In our tests on 61 crystals, our DFT code and VASP agreed within 0.05 eV on a centre and 1 point on a share nine times in ten, but another choice of orbitals often changes a share by 10 to 60% of itself, and typically moves a centre by 0.1 eV, or by 0.3 for an early metal's d and 0.7 for a metal's p."}, "notes": ["Our DFT code projects the states on free atoms' orbitals, made orthogonal by Löwdin's method, and our own script averages over energy, so counts and shares are approximate.", "A shell's centre is the mean energy of the middle 80% of its filled states, over all its element's atoms, and its marks are the means around their 10% and 90% points. Its count includes its share of the bonds, so a formally empty shell has one too.", "Energies are from the Fermi level, and states are counted down to −12 eV, or −17 for Ga 4s, Ga 4p, Sn 5s and Sn 5p. A shell may have gaps between its marks, so its centre is a mean and needn't be a level. Weight in a distant band can pull a mark far out, and the centre too.", "Densities of states are of both spins, and are converged to about 5%, except beside narrow peaks and in dips. Those at the Fermi level are averaged over about 0.1 eV, so beside a steep edge they take in its tail.", "The rest of the states lies in shells that aren't named, such as most elements' outer s, or in no orbital, as between the atoms. Most metals' empty p shells aren't projected on, so their neighbours' counts and shares take in part of that weight.", "These states are calculated without spin–orbit coupling, which would split Sn 5p.", "The remaining notes are on the crystal's structure and ground state.", "r²SCAN puts grey tin, the reference for Sn, about 0.1 eV per atom too far below white tin, the metal (against the real difference in Mehl et al., arXiv:2010.07168). So a metal's formation energy can be about 0.1 eV too high for each Sn atom, as our fit to measured intermetallics also finds, with a wide scatter. That changes its energy above the hull only where elemental Sn is a competing phase."], "structure": {"cell": {"a": 5.255, "b": 5.639, "c": 7.055, "alpha": 71.58, "beta": 71.86, "gamma": 66.67}, "sites": [["Ag", "1a", 0, 0, 0], ["Ag", "2i", 0.2768, 0.8782, 0.6086], ["Ag", "2i", 0.3026, 0.3351, 0.7264], ["Ga", "2i", 0.1762, 0.6485, 0.354], ["Sn", "2i", 0.2803, 0.2203, 0.1685]], "relaxed_in": "r²SCAN", "starting_structure": "a calculated one from the Alexandria database"}, "values": {"filled_shells": {"Ag 4d": {"electrons_per_atom": 9.8, "centre_eV": -5.26, "lower_mark_eV": -6.4, "upper_mark_eV": -4.1}, "Ga 4s": {"electrons_per_atom": 1.4, "centre_eV": -6.45, "lower_mark_eV": -9.6, "upper_mark_eV": -1.5}, "Ga 4p": {"electrons_per_atom": 2.4, "centre_eV": -3.67, "lower_mark_eV": -8.0, "upper_mark_eV": -0.7}, "Sn 5s": {"electrons_per_atom": 1.7, "centre_eV": -6.9, "lower_mark_eV": -9.6, "upper_mark_eV": -1.8}, "Sn 5p": {"electrons_per_atom": 2.7, "centre_eV": -3.17, "lower_mark_eV": -6.9, "upper_mark_eV": -0.6}}, "states_at_the_fermi_level_per_eV_per_atom": 0.28, "mean_states_per_eV_per_atom_in_ranges_from_the_fermi_level": {"−1.5 to 0 eV": 0.32, "−0.3 to 0 eV": 0.29, "0 to 0.3 eV": 0.3, "0 to 1.5 eV": 0.31}, "shares_at_the_fermi_level_percent": {"Sn 5p": 33, "Ga 4p": 25, "Ag 4d": 10, "Ga 4s": 9, "Sn 5s": 6, "the rest": 17}, "states_at_the_fermi_level_per_eV_per_atom_of_its_element": {"Ag 4d": 0.05, "Ga 4s": 0.11, "Ga 4p": 0.32, "Sn 5s": 0.074, "Sn 5p": 0.43}}, "ground_state": {"method": "r²SCAN", "program": "our DFT code", "energy_above_hull_meV_per_atom": 105, "magnetic_order": "none"}, "notes_on_the_results": {"notes": ["Within 1.5 eV of the Fermi level the density of states, per eV and atom and averaged over about 0.1 eV, is highest (0.38) at the lower end of that range. Within 1.5 eV of the Fermi level it is lowest (0.28) at −0.05 eV."]}, "run_times": {"this_property": ["Our DFT code, r²SCAN single point with density of states (9 atoms, 336 k-points, 1,820-point k-mesh for the density of states): 1.8 min on 16 vCPUs (Intel Xeon)."]}}